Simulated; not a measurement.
{"title": "Diffusion of W through V₂N, by V vacancies", "series": ["Guests in V₂N, on the V site", "W in conducting nitrides, on a metal's site"], "method": "Plane-wave PAW DFT in our DFT code, in a neutral periodic cell of the ideal crystal, of fixed size, at 0 K, with no zero-point energy or spin–orbit coupling. The learned potential PET-MAD-S 1.6 proposed starting structures, and gives none of the values. r²SCAN relaxed them with quicker settings: a 2×2×2 k-mesh, a smearing of 0.2 eV, coarser grids, larger cores for a host's late metals, and plane waves that fade out around 390 eV. r²SCAN's energies are single points at those structures, on a 6×6×6 mesh (interpolated from a coarser one) with that cutoff at 510 eV and a search for lower electronic and magnetic states, and are extrapolated from a smearing of 0.1 eV to none. PBEsol, RPBE and optB86b-vdW gave single points on the coarse mesh, with spin only where r²SCAN has moments and with those structures stretched to each one's own lattice, and take r²SCAN's correction for the mesh. ", "search": "The potential found 32 forms and tried 145 paths between them. r²SCAN then made 19 relaxations, screened the saddles that could matter by single points, and made 11 climbing-image elastic bands, from bent starts. No saddle's vibrations were calculated. The search allows one vacancy, within 5.0 Å of the guest, and at most one host atom on a wrong site, so it leaves out clusters of vacancies. This is diffusion through the perfect lattice, while in a real film grain boundaries are often much faster.", "definitions": "The migration barrier is the highest saddle of the lowest path found on which the guest can travel without end, over the defect's lowest form. The pair has to travel as a whole, so the vacancy must also get round the guest, or leave it and come back. A binding energy is positive where the two attract. The activation energies are the highest saddle over the lone guest on its site, with and without the cost of making the vacancy, and hold at low temperature while few guests are paired. But where a vacancy costs less than the binding energy, most guests on these sites are paired in equilibrium, so the one with equilibrium vacancies counts from the pair, and equals the migration barrier. Clusters aren't allowed for. A guest that prefers another sort of site has to pay that difference too. A removed host atom goes to a reservoir at either of two limits. Each is where the host meets that pure element (body-centred cubic V; N₂ gas) or, if that comes first, where the other element's vacancies cost nothing. Each method has its own limits, which are named as in r²SCAN. These are outer bounds, which ignore antisites, the host's other compounds and any that the guest would form. A relaxation volume is by how much the defect would swell the crystal at a fixed shape (which the bulk modulus also assumes), and directions are on the conventional cell's three axes.", "known_errors": "Against measurements, the main method's activation energies with equilibrium vacancies, taken at a pure element's chemical potential or midway between the two and not at these records' narrower limits, were 51% off on average (2.25 eV, and at worst 101% too high, for Mo in MoSi₂) for 10 cases in TiC, ZrC, NbC, NiAl, MoSi₂, TiSi₂, CoSi₂ and TiN, and 9 were too high. That misses our mark for the values. The other functionals erred alike. The cell's size and the search's limits explain a part. The rest, which wasn't tested, is probably that real samples are off stoichiometry, and diffuse by clusters of defects or along boundaries. So diffusion in a real film may be many decades faster. The barrier wasn't checked apart from the other terms. In tests, a final mesh 1.6 times as dense moved 9 barriers by 0.01 eV on average (0.4% of their size, and 0.03 eV at most), and 21 vacancies' formation energies by 0.03 eV on average (1.4% of their size, and 0.13 eV at most). Cells of twice the size moved 14 barriers by 0.09 eV on average (3.0% of their size, and 0.39 eV at most), and 12 vacancies' formation energies by 0.07 eV on average (2.3% of their size, and 0.29 eV at most). VASP in our DFT code's place moved 7 barriers by 0.01 eV on average (0.3% of their size, and 0.02 eV at most), and 4 vacancies' formation energies by 0.01 eV on average (0.3% of their size, and 0.02 eV at most). The search can miss a lower path or form. Of 53 routes that a test searched again, twice as hard and with other potentials, 4 ended with a saddle or a resting form over 0.1 eV lower, and 2 with one that much higher, by up to 23% of the barrier. Binding energies are less sure in proportion. The denser mesh moved 7 of them by 0.03 eV on average (9% of their size, and 0.06 eV at most), and the larger cells moved 10 by 0.04 eV (10%, and 0.14 eV at most).", "doubts": ["Some of these results are doubtful; see the notes after them."], "host": {"name": "V₂N", "structure": "ε-Fe₂N type, a hexagonal metal with half its octahedral holes filled", "space_group": "P-31m (162)", "r²SCAN lattice constants, Å": [4.876, 4.876, 4.515], "r²SCAN bulk modulus, GPa": 287, "supercell": "108 sites, at least 10.75 Å from their images", "formation energy, eV per atom": {"r²SCAN": -1.1, "PBEsol": -1.12, "RPBE": -0.85, "optB86b-vdW": -1.1}, "r²SCAN mean Bader charges, e": {"V": 0.89, "N": -1.79}, "r²SCAN chemical potentials, in eV from the pure elements'": {"V-rich": {"V": 0.0, "N": -3.29}, "N-rich": {"V": -1.64, "N": 0.0}}}, "values": {"migration barrier, eV": {"r²SCAN": 3.44, "PBEsol": 3.43, "RPBE": 3.32, "optB86b-vdW": 3.28}, "vacancy's formation energy, eV": {"against pure V": {"r²SCAN": 2.77, "PBEsol": 3.0, "RPBE": 2.48, "optB86b-vdW": 2.88}, "V-rich": {"r²SCAN": 2.77, "PBEsol": 3.0, "RPBE": 2.48, "optB86b-vdW": 2.88}, "N-rich": {"r²SCAN": 1.13, "PBEsol": 1.31, "RPBE": 1.21, "optB86b-vdW": 1.23}}, "activation energy with equilibrium vacancies, eV": {"V-rich": {"r²SCAN": 5.92, "PBEsol": 6.16, "RPBE": 5.55, "optB86b-vdW": 5.89}, "N-rich": {"r²SCAN": 4.28, "PBEsol": 4.47, "RPBE": 4.28, "optB86b-vdW": 4.25}}, "binding energy of the lowest pair, eV": {"r²SCAN": 0.29, "PBEsol": 0.27, "RPBE": 0.26, "optB86b-vdW": 0.27}, "activation energy at a fixed concentration of vacancies, eV": {"r²SCAN": 3.15, "PBEsol": 3.16, "RPBE": 3.07, "optB86b-vdW": 3.01}, "r²SCAN binding energy of a pair 4.51 Å apart, partly with the quicker settings, eV": 0.01, "the path's highest hop that moves the guest": {"in which": "the guest moves 2.54 Å", "its top over the lowest pair, eV": {"r²SCAN": 3.01, "PBEsol": 3.1, "RPBE": 2.91, "optB86b-vdW": 2.92}}, "directions": "That barrier is for travel in all three dimensions.", "agreement": "r²SCAN, PBEsol, RPBE and optB86b-vdW put the migration barrier from 3.28 to 3.44 eV, a spread of 5% of r²SCAN's value."}, "rates": {"about": "Each is log₁₀ of a rate in s⁻¹, as ν exp(−E/kT) with that functional's energy. ν is 4.8 THz, the frequency in a sine-shaped well of the limiting hop's r²SCAN height, length and mass. That leaves out the entropy and the number of equivalent hops, which can add two or more decades, and an error of 0.1 eV is 0.75 decades at 400 °C.", "one pair's passages over the highest saddle": {"100 °C": {"r²SCAN": -33.8, "PBEsol": -33.6, "RPBE": -32.2, "optB86b-vdW": -31.6}, "400 °C": {"r²SCAN": -13.1, "PBEsol": -13.0, "RPBE": -12.2, "optB86b-vdW": -11.9}, "800 °C": {"r²SCAN": -3.5, "PBEsol": -3.4, "RPBE": -2.9, "optB86b-vdW": -2.7}}}, "the lowest form, in r²SCAN": {"form": "The guest is on a site of V, 0.05 Å from its centre. Empty site: V (2.8 Å from the guest).", "guest's nearest atoms' distances, Å": {"N": [2.02, 2.02, 2.04]}, "guest's Bader charge, e": 0.45, "guest's Bader volume, Å³": 16.1, "guest's moment, μB": 0.0, "relaxation volume, Å³": 0.1, "atoms around the guest (x y z from it, Å)": "N -0.83 -1.45 -1.14; N 1.67 0.00 -1.14; N -0.83 1.44 1.19; V 0.80 -1.38 2.28; V 0.88 1.40 -2.24; V -1.65 -0.06 -2.24; V 2.44 -1.34 0.06; V -0.06 -2.78 0.06; V 0.84 1.42 2.28; V -1.65 -0.01 2.28; V 2.43 1.45 0.05; V -2.47 -1.38 0.05; V 0.01 2.85 0.05; V -2.47 1.41 0.05; N 1.61 -2.79 1.15; N 1.63 2.84 -1.11; N -3.27 0.01 -1.11"}, "the highest saddle, in r²SCAN": {"on a hop in which": "an atom of V moves 3.07 Å", "guest's nearest atoms' distances, Å": {"N": [2.0, 2.03, 2.05], "V": [2.54]}, "guest's Bader charge, e": 0.42, "guest's Bader volume, Å³": 15.8, "guest's moment, μB": 0.04, "relaxation volume, Å³": -0.5, "atoms around the guest (x y z from it, Å)": "N 1.64 -0.22 -1.12; N -0.85 1.35 1.26; N -0.76 -1.64 0.97; V 0.38 -2.32 -0.95; V 0.90 1.27 -2.22; V -1.61 -0.16 -2.18; V 0.04 2.74 0.10; V 0.85 1.30 2.32; V 2.47 1.32 0.07; V -2.49 1.31 0.11; V -1.61 -0.17 2.32; V 0.79 -1.54 2.27; V -2.42 -1.54 0.00; V 2.54 -1.46 0.14; N 1.65 2.72 -1.08; N -3.25 -0.10 -1.08"}, "path": {"about": "Energies here are r²SCAN's with the quicker settings, over form A, which is the lowest with the final ones. These hops can be repeated without end, and each round advances the guest by 4.51 Å along [0 0 1] on average.", "forms": {"A": {"energy, eV": 0.0, "form": "The guest is on a site of V, 0.05 Å from its centre. Empty site: V (2.8 Å from the guest)."}, "B": {"energy, eV": 0.17, "form": "The guest is on a site of V, 0.02 Å from its centre. Empty site: V (2.8 Å from the guest)."}, "C": {"energy, eV": 0.25, "form": "The guest is on a site of V, 0.02 Å from its centre. Empty site: V (4.9 Å from the guest)."}, "D": {"energy, eV": 0.22, "form": "The guest is on a site of V, 0.03 Å from its centre. Empty site: V (3.9 Å from the guest)."}, "E": {"energy, eV": 0.08, "form": "The guest is on a site of V, 0.1 Å from its centre. Empty site: V (2.7 Å from the guest)."}, "F": {"energy, eV": 1.17, "form": "The guest is on a site of V, 0.12 Å from its centre. Empty or shared sites: N (1.9 Å from the guest), V (2.8 Å from the guest). An atom of N (2.0 Å from the guest) lies off the sites, 1.93 Å from an atom of V."}, "G": {"energy, eV": 1.26, "form": "The guest is on a site of V, 0.19 Å from its centre. Empty or shared sites: N (1.9 Å from the guest), V (2.6 Å from the guest). An atom of N (2.0 Å from the guest) lies off the sites, 1.94 Å from an atom of V."}, "H": {"energy, eV": 0.63, "form": "The guest is on a site of V, 0.13 Å from its centre. Empty or shared sites: N (1.9 Å from the guest), V (2.7 Å from the guest). An atom of N (3.5 Å from the guest) lies off the sites, 1.89 Å from an atom of V."}}, "hops": [{"from": "A", "to": "B", "in which": "an atom of V moves 2.86 Å", "top, eV": 2.76}, {"from": "B", "to": "C", "in which": "an atom of V moves 2.76 Å", "top, eV": 2.73}, {"from": "C", "to": "D", "in which": "an atom of V moves 2.64 Å", "top, eV": 2.38}, {"from": "D", "to": "E", "in which": "an atom of V moves 2.76 Å", "top, eV": 2.54}, {"from": "E", "to": "E", "in which": "the guest moves 2.57 Å", "top, eV": 2.86}, {"from": "E", "to": "D", "in which": "an atom of V moves 2.76 Å", "top, eV": 2.54}, {"from": "D", "to": "C", "in which": "an atom of V moves 2.64 Å", "top, eV": 2.38}, {"from": "C", "to": "B", "in which": "an atom of V moves 2.76 Å", "top, eV": 2.73}, {"from": "B", "to": "F", "in which": "an atom of N moves 2.17 Å", "top, eV": 3.13}, {"from": "F", "to": "G", "in which": "an atom of V moves 3.07 Å", "top, eV": 3.46}, {"from": "G", "to": "H", "in which": "the guest moves 2.54 Å", "top, eV": 3.0}, {"from": "H", "to": "A", "in which": "an atom of N moves 2.08 Å", "top, eV": 2.69}]}, "notes_on_the_results": {"doubts": ["The search stopped with hops still untried that might give a lower path."]}, "run_times": ["r²SCAN relaxation of the perfect supercell, in our DFT code (108 atoms): 55 s on 16 vCPUs (AMD EPYC).", "r²SCAN single points at the full cutoff, on the fine mesh with a search for lower electronic states, and on the coarse mesh, in our DFT code, 8 runs (107 to 108 atoms): 580 to 1,174 s each on 16 vCPUs (AMD EPYC, Intel Xeon).", "single points in PBEsol, RPBE, optB86b-vdW, in our DFT code, 4 runs (107 to 108 atoms): 103 to 1,957 s each on 8 vCPUs (AMD EPYC).", "relaxations of a reference crystal or molecule in each functional, in our DFT code, 8 runs (1 to 9 atoms): 8 to 49 s each on 8 vCPUs (AMD EPYC).", "a search for forms and paths with the learned potential PET-MAD-S 1.6, which only proposes structures (107 atoms): 1,447 s on 8 vCPUs (AMD EPYC).", "a stretch of the search for the lowest path, which is many r²SCAN relaxations and elastic bands, in our DFT code, 6 runs (107 atoms): 657 to 4,827 s each on 16 vCPUs (AMD EPYC, AMD EPYC 9755, Intel Xeon).", "single points in HSE06, in our DFT code (107 atoms): 516 s on one H100.", "a search for single sites' forms with the learned potential PET-MAD-S 1.6, which only proposes structures, 2 runs (107 to 108 atoms): 157 to 533 s each on 4 vCPUs (AMD EPYC).", "r²SCAN relaxations of one site, in our DFT code, 2 runs (107 to 108 atoms): 123 to 436 s each on 8 vCPUs (AMD EPYC)."]}